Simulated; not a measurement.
{"series": "Responses to fields and strains: ZrO2 with 1 Ca on cation sites, 1 anion vacancy and n uncompensated anion vacancies, in a cell of 32 formula units, stress-free", "what_changes": "the number n", "about": "These values are gathered from the members' own records, and the series may have further members that aren't given here. A pair of members is compared in the methods that have both. The methods disagree on it if two put it in opposite orders, each by more than any stated margin, and it's otherwise too close to tell if one is within that margin. Signs are counted likewise. A percentage is null where the mean size is within the margin. Agreement between methods doesn't show that they're right.", "quantities": [{"quantity": "the polar phase's mean static permittivity", "methods_and_checks": ["DFT, for one domain at 0 K, from structures that the learned potential PET-MAD proposed. Each functional has its own relaxations. Against measurements, the static permittivity of stress-free cells in r²SCAN+rVV10 had errors of −31 to +145% (8 values) in HfO2 and its alloys and −11 to +27% (6 values) in ZrO2 and its alloys."], "agreement": {"margin": 0.3, "all methods": {"on_each_pair's_order": {"agree": 1, "disagree": 0, "too_close_to_tell": 2}}, "r²SCAN against r²SCAN+rVV10": {"on_each_pair's_order": {"agree": 2, "disagree": 0, "too_close_to_tell": 1}, "mean_difference": 0.7, "mean_absolute_difference_as_percent_of_the_mean_size": 2.7}, "PBEsol against r²SCAN+rVV10": {"on_each_pair's_order": {"agree": 3, "disagree": 0}, "mean_difference": 1.33, "mean_absolute_difference_as_percent_of_the_mean_size": 5.2}, "LDA against r²SCAN+rVV10": {"on_each_pair's_order": {"agree": 3, "disagree": 0}, "mean_difference": -0.133, "mean_absolute_difference_as_percent_of_the_mean_size": 0.8}, "HSE06 against r²SCAN+rVV10": {"on_each_pair's_order": {"agree": 1, "disagree": 0, "too_close_to_tell": 2}, "mean_difference": -0.333, "mean_absolute_difference_as_percent_of_the_mean_size": 1.3}}}, {"quantity": "the polar phase's e33, in C/m²", "methods_and_checks": ["DFT, for one domain at 0 K, from structures that the learned potential PET-MAD proposed. Each functional has its own relaxations. Signs are for an axis along the polarisation, as counted from the fluorite structure. This quantity wasn't checked against measurements in HfO2 or ZrO2."], "agreement": {"margin": 0.015, "all methods": {"on_each_pair's_order": {"agree": 3, "disagree": 0}}, "r²SCAN against r²SCAN+rVV10": {"on_each_pair's_order": {"agree": 3, "disagree": 0}, "mean_difference": 0.24, "mean_absolute_difference_as_percent_of_the_mean_size": 14.5}, "PBEsol against r²SCAN+rVV10": {"on_each_pair's_order": {"agree": 3, "disagree": 0}, "mean_difference": 0.1, "mean_absolute_difference_as_percent_of_the_mean_size": 6.0}, "LDA against r²SCAN+rVV10": {"on_each_pair's_order": {"agree": 3, "disagree": 0}, "mean_difference": -0.197, "mean_absolute_difference_as_percent_of_the_mean_size": 11.8}, "HSE06 against r²SCAN+rVV10": {"on_each_pair's_order": {"agree": 3, "disagree": 0}, "mean_difference": 0.387, "mean_absolute_difference_as_percent_of_the_mean_size": 23.3}}}, {"quantity": "the polar phase's d33 with its plane clamped, in pm/V", "methods_and_checks": ["DFT, for one domain at 0 K, from structures that the learned potential PET-MAD proposed. Each functional has its own relaxations. Signs are for an axis along the polarisation, as counted from the fluorite structure. This quantity wasn't checked against measurements in HfO2 or ZrO2."], "agreement": {"margin": 0.05, "all methods": {"on_each_pair's_order": {"agree": 3, "disagree": 0}}, "r²SCAN against r²SCAN+rVV10": {"on_each_pair's_order": {"agree": 3, "disagree": 0}, "mean_difference": 0.737, "mean_absolute_difference_as_percent_of_the_mean_size": 16.0}, "PBEsol against r²SCAN+rVV10": {"on_each_pair's_order": {"agree": 3, "disagree": 0}, "mean_difference": 0.147, "mean_absolute_difference_as_percent_of_the_mean_size": 3.2}, "LDA against r²SCAN+rVV10": {"on_each_pair's_order": {"agree": 3, "disagree": 0}, "mean_difference": -0.57, "mean_absolute_difference_as_percent_of_the_mean_size": 12.4}, "HSE06 against r²SCAN+rVV10": {"on_each_pair's_order": {"agree": 3, "disagree": 0}, "mean_difference": 1.29, "mean_absolute_difference_as_percent_of_the_mean_size": 28.0}}}, {"quantity": "the tetragonal phase's mean static permittivity", "methods_and_checks": ["DFT, for one domain at 0 K, from structures that the learned potential PET-MAD proposed. Each functional has its own relaxations. Against measurements, the static permittivity of stress-free cells in r²SCAN+rVV10 had errors of −31 to +145% (8 values) in HfO2 and its alloys and −11 to +27% (6 values) in ZrO2 and its alloys."], "agreement": {"margin": 0.4, "all methods": {"on_each_pair's_order": {"agree": 0, "disagree": 1, "too_close_to_tell": 2}}, "r²SCAN against r²SCAN+rVV10": {"on_each_pair's_order": {"agree": 0, "disagree": 0, "too_close_to_tell": 3}, "mean_difference": 7.2, "mean_absolute_difference_as_percent_of_the_mean_size": 15.7}, "PBEsol against r²SCAN+rVV10": {"on_each_pair's_order": {"agree": 2, "disagree": 0, "too_close_to_tell": 1}, "mean_difference": 3.73, "mean_absolute_difference_as_percent_of_the_mean_size": 8.1}, "LDA against r²SCAN+rVV10": {"on_each_pair's_order": {"agree": 1, "disagree": 0, "too_close_to_tell": 2}, "mean_difference": -6.77, "mean_absolute_difference_as_percent_of_the_mean_size": 14.8}, "HSE06 against r²SCAN+rVV10": {"on_each_pair's_order": {"agree": 1, "disagree": 1, "too_close_to_tell": 1}, "mean_difference": 4.8, "mean_absolute_difference_as_percent_of_the_mean_size": 10.5}}}, {"quantity": "the monoclinic phase's mean static permittivity"}]}